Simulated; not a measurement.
{"material": "amorphous SiO₂/largely crystalline HfO₂ with an oxide layer of W, at 10.9×10¹⁴ cations/cm²", "family": "thinner and thicker dipole layers between amorphous silica and largely crystalline hafnia", "design": {"dopant": "W", "codopant": null, "share": 50, "cations": 12}, "added_cations_1e14_per_cm2": {"W": 10.88}, "method": "Learned potentials made this structure. NEP89 quenched the two films, and PET-MAD relaxed them, and then, with every mass set to 25 u, melted the middle of the stack at 5000 K, held it at 3200 K for 4.5 ps, cooled it to 1400 K in 9 ps and then to 100 K, and relaxed it. r²SCAN at 500 eV (PAW, Γ point, dipole correction) then relaxed it for up to 12 steps, towards 0.12 eV/Å. Atoms tagged 0 stayed where the potentials put them, and those tagged 2 moved as one body. The undoped stacks' and crystalline oxides' values were calculated beforehand in the DFT code, with the same PAW files. A threshold shift is the vacuum step of a blank, which is the same stack with a layer of HfO₂, less this stack's. Each film's order is measured by the strongest Bragg peak of its outermost 12 cations, which is 1 in a perfect crystal. With only that many atoms, even a glass has a sizeable peak by chance. They are mostly atoms that are held during the melt, so either film can be less ordered nearer the layer. A cell counts only if a chain of bonds to oxygen joins the silica to the hafnia. By our own rule, a bond is within 1.25 times the sum of two covalent radii, or 3.1 Å for Ag, Cd, Hg, Tl, Pb, Bi and Po. This test wasn't applied to the blank's cells, or to those of the check against measurements. The blank's layer has as many cations as this one. What HSE06 adds to the blank is taken from a blank with eight.", "check_against_measurements": "At this dose the method failed its check. With La, Al and Y, mean shifts from the blank were 0.37 V off, where predicting no shift gives 0.29, though the three came out in the measured order. From the stack with no layer, which wasn't the check's zero, they were 0.20 V off. The measured values were interpolated or scaled from other doses, and the other elements and quantities are unchecked at this one. No measured shift was compared for W.", "limits": "There is no silicon channel, gate metal or fixed charge, and the layer was put at the interface by hand. The potentials have no explicit long-range electrostatics. PET-MAD's energies favour large dipoles more than r²SCAN's do, so it probably exaggerates differences between layers. The slab's free faces can set its gap. The melt's height is fixed by an assumed volume for each oxide, which the added thickness mostly repeats.", "zero_of_the_shifts": "The blank only adds HfO₂ to HfO₂, which should shift nothing, yet its vacuum step lies 0.41 ± 0.05 V from that of the stack with no layer, for an unknown cause. So the zero of these shifts is unsure by about that much, and those from the blank were mostly more negative than the measured ones. This layer's mean shift is negative from the blank and positive from the stack with no layer, so the calculation doesn't show which way it moves a threshold.", "threshold_shift_of_all_cells_V": {"mean": -0.392, "standard_error": 0.086, "cells": 108, "mean_from_the_stack_with_no_layer": 0.01}, "r2SCAN": {"vacuum_step_hafnia_less_silica_eV": -1.662, "slab_gap_eV": 2.189, "highest_filled_state_shares": {"Si": 0.05, "O": 0.94, "Hf": 0.0, "W": 0.01}, "lowest_empty_state_shares": {"Si": 0.0, "O": 0.37, "Hf": 0.0, "W": 0.62}, "threshold_shift_V": 0.058, "largest_force_left_eV_per_angstrom": 0.342, "dopants": {"W": {"effective_coordination_number": 4.42, "oxygen_bond_angstrom": 1.828, "share_of_its_oxygens_on_Si": 0.17, "share_of_its_oxygens_on_Hf": 0.21}}, "strongest_Bragg_peak_of_the_outermost": {"Hf": 1.0, "Si": 0.8}, "fewest_bonds_to_cut_to_part_the_films": 5, "Si_O_Si_bridges": 45, "oxygens_on_one_Si": 7, "O_O_bonds": 0}, "structure_from_the_learned_potentials": {"cell_angstrom": [10.5, 10.5, 33.0], "elements": "Si Si Si O Si O Si O O O O Si Si Si Si O O Si O Si Si O O Si O Si O O Si O O Si O Si O Si Si O Si Si Si O O O O O O O O Si O O O O Si O O O O O O O O O O O O O O O O O O Hf Hf O O O O O O O O O Hf O O O O O O O O Hf O O O Hf O Hf O O Hf O Hf Hf Hf O O O Hf O O Hf Hf O O Hf O O Hf Hf O O O Hf Hf O O Hf Hf O Hf O O O O Hf Hf O O Hf O O O O O W W O O O O W W O O O O W O O W O O O O O O W W O W O O O O O O W O O O O O W W O O O O O", "tags": "101111000111011101011101101001101000010001110000010101001001000001010111211112112111222122212111221211221122222222112222112121111211212112121221111111111111111111111111111111111111111111111111", "positions_angstrom": [[2.8, 6.314, 11.606], [4.583, 10.281, 6.297], [5.536, 6.071, 11.24], [6.431, 3.13, 17.854], [1.248, 8.9, 11.583], [8.371, 4.189, 10.228], [7.96, 3.932, 8.683], [3.571, 0.845, 5.539], [2.392, 4.998, 7.801], [0.763, 3.321, 13.976], [5.736, 6.803, 9.817], [8.289, 6.814, 12.181], [2.43, 1.911, 6.056], [2.88, 0.966, 11.665], [5.13, 2.841, 10.669], [2.885, 0.835, 9.996], [4.439, 0.126, 7.9], [1.05, 4.655, 13.123], [9.932, 1.533, 7.556], [9.072, 4.13, 11.681], [7.959, 1.434, 11.334], [4.289, 6.657, 12.076], [4.771, 2.489, 9.078], [0.709, 1.768, 13.578], [5.44, 4.435, 11.001], [3.667, 1.329, 8.702], [2.989, 6.246, 9.993], [2.744, 3.464, 5.628], [8.448, 7.494, 6.854], [8.664, 7.991, 13.232], [2.555, 9.79, 11.734], [3.612, 7.319, 6.584], [2.474, 4.956, 12.439], [7.721, 10.218, 6.116], [0.664, 5.128, 5.936], [2.115, 6.365, 8.633], [6.062, 6.389, 8.323], [8.744, 2.613, 12.134], [2.249, 4.91, 6.176], [8.604, 1.15, 8.409], [9.87, 1.815, 5.952], [1.395, 1.566, 12.147], [0.466, 8.789, 10.143], [9.024, 7.104, 10.745], [9.361, 3.34, 5.614], [0.924, 1.578, 5.487], [7.606, 2.42, 8.224], [9.434, 7.773, 8.132], [8.337, 8.736, 5.814], [10.092, 7.525, 9.58], [4.711, 6.505, 7.463], [3.958, 2.285, 11.615], [7.852, 10.403, 7.728], [7.972, 0.067, 12.263], [9.651, 4.77, 6.358], [9.295, 4.494, 7.931], [0.617, 6.332, 9.242], [6.132, 10.405, 5.77], [3.072, 6.178, 5.528], [8.565, 5.292, 12.69], [4.128, 8.732, 5.998], [7.008, 7.414, 7.548], [8.808, 6.131, 6.024], [6.715, 4.896, 8.312], [2.352, 7.602, 7.594], [9.759, 1.062, 13.771], [8.712, 0.802, 5.372], [1.651, 7.376, 12.005], [2.51, 1.845, 7.683], [8.795, 0.978, 10.005], [6.707, 6.758, 12.088], [0.152, 4.472, 11.766], [8.706, 1.616, 27.554], [3.141, 6.852, 23.452], [8.348, 10.349, 23.489], [7.742, 6.256, 19.037], [9.756, 10.382, 21.817], [8.676, 3.367, 25.6], [2.784, 7.209, 15.902], [6.148, 8.419, 20.066], [1.022, 8.602, 27.628], [4.546, 8.677, 23.929], [6.823, 10.372, 22.044], [2.019, 1.604, 23.846], [4.831, 5.104, 26.084], [8.71, 8.609, 27.564], [8.674, 10.356, 25.608], [5.482, 1.833, 20.188], [5.951, 3.358, 25.788], [3.461, 1.609, 27.566], [8.679, 6.866, 25.598], [1.988, 8.676, 23.447], [0.706, 6.861, 25.798], [3.139, 3.372, 23.518], [3.088, 0.458, 19.124], [9.85, 5.092, 23.937], [3.462, 8.6, 27.554], [7.42, 6.858, 27.18], [9.836, 1.532, 23.916], [10.086, 5.113, 26.085], [7.278, 5.096, 23.785], [7.573, 2.808, 15.415], [7.415, 3.362, 27.18], [3.427, 6.838, 25.606], [8.396, 6.797, 23.495], [3.174, 10.38, 23.503], [10.086, 8.608, 26.097], [3.421, 10.361, 25.609], [3.422, 3.349, 25.6], [3.46, 5.096, 27.56], [10.087, 1.61, 26.092], [1.02, 1.61, 27.622], [1.017, 5.11, 27.618], [7.418, 10.36, 27.188], [0.442, 8.307, 22.134], [9.808, 8.617, 23.849], [0.699, 3.36, 25.802], [2.171, 10.356, 27.198], [6.271, 8.606, 27.612], [0.7, 10.357, 25.814], [8.433, 3.382, 23.502], [5.805, 5.113, 22.277], [6.265, 5.109, 27.609], [4.539, 5.138, 23.966], [8.707, 5.117, 27.551], [5.862, 8.481, 22.234], [5.924, 1.749, 22.238], [4.864, 8.554, 17.179], [4.601, 1.419, 23.821], [2.17, 6.852, 27.191], [0.593, 5.023, 22.22], [1.8, 3.343, 21.969], [4.83, 1.61, 26.09], [2.011, 5.11, 23.722], [6.268, 1.615, 27.613], [7.34, 1.627, 23.766], [2.084, 0.349, 21.749], [4.838, 8.604, 26.087], [0.607, 1.742, 22.297], [5.946, 10.359, 25.804], [4.547, 3.371, 22.146], [2.17, 3.356, 27.189], [5.952, 6.854, 25.789], [4.53, 6.837, 22.044], [3.598, 3.388, 18.693], [6.484, 1.961, 10.996], [1.738, 6.752, 21.864], [1.154, 6.262, 16.185], [6.316, 9.034, 16.005], [7.725, 9.795, 14.868], [4.233, 9.81, 21.612], [7.041, 6.803, 21.95], [7.295, 8.573, 23.731], [3.567, 7.295, 17.716], [7.698, 2.046, 16.918], [9.799, 3.356, 22.029], [5.571, 4.801, 20.186], [0.117, 9.437, 12.627], [0.064, 9.962, 18.14], [0.493, 0.213, 16.508], [8.312, 0.599, 19.209], [4.898, 9.884, 15.082], [7.604, 7.944, 19.18], [0.657, 4.282, 19.718], [0.216, 1.51, 20.078], [3.398, 8.21, 19.373], [10.284, 9.599, 15.306], [4.601, 5.968, 17.894], [7.507, 8.64, 17.493], [2.873, 9.766, 20.293], [9.8, 10.48, 19.814], [9.4, 1.184, 16.51], [9.054, 9.819, 13.594], [0.899, 5.743, 14.376], [1.878, 6.464, 17.992], [4.037, 1.912, 15.881], [9.076, 8.594, 20.069], [2.322, 10.103, 16.479], [10.333, 7.288, 16.404], [5.221, 3.336, 19.237], [1.453, 1.113, 14.904], [9.749, 6.69, 21.968], [1.073, 9.153, 20.313], [6.694, 0.592, 16.807], [0.608, 4.553, 16.879], [0.299, 3.387, 18.259], [3.431, 0.523, 15.133], [7.064, 3.386, 21.972], [1.124, 1.909, 17.587], [9.043, 3.126, 18.139], [3.473, 0.802, 13.372], [6.423, 7.55, 15.204]]}, "structure_after_r2SCAN": {"cell_angstrom": [10.5, 10.5, 33.0], "elements": "Si Si Si O Si O Si O O O O Si Si Si Si O O Si O Si Si O O Si O Si O O Si O O Si O Si O Si Si O Si Si Si O O O O O O O O Si O O O O Si O O O O O O O O O O O O O O O O O O Hf Hf O O O O O O O O O Hf O O O O O O O O Hf O O O Hf O Hf O O Hf O Hf Hf Hf O O O Hf O O Hf Hf O O Hf O O Hf Hf O O O Hf Hf O O Hf Hf O Hf O O O O Hf Hf O O Hf O O O O O W W O O O O W W O O O O W O O W O O O O O O W W O W O O O O O O W O O O O O W W O O O O O", "tags": "101111000111011101011101101001101000010001110000010101001001000001010111211112112111222122212111221211221122222222112222112121111211212112121221111111111111111111111111111111111111111111111111", "positions_angstrom": [[2.853, 6.237, 11.595], [4.583, 10.281, 6.297], [5.588, 5.965, 11.232], [6.575, 2.24, 18.056], [1.349, 8.784, 11.516], [8.379, 4.095, 10.241], [7.96, 3.932, 8.683], [3.571, 0.845, 5.539], [2.392, 4.998, 7.801], [1.007, 3.095, 13.967], [5.737, 6.756, 9.832], [8.382, 6.675, 12.12], [2.43, 1.911, 6.056], [2.993, 0.805, 11.645], [5.168, 2.749, 10.673], [2.908, 0.784, 9.982], [4.439, 0.126, 7.9], [1.138, 4.408, 13.037], [9.932, 1.533, 7.556], [9.116, 3.971, 11.667], [7.98, 1.321, 11.334], [4.347, 6.536, 12.09], [4.771, 2.489, 9.078], [0.867, 1.533, 13.631], [5.482, 4.334, 11.001], [3.667, 1.329, 8.702], [3.008, 6.274, 9.981], [2.744, 3.464, 5.628], [8.448, 7.494, 6.854], [8.813, 7.858, 13.13], [2.697, 9.616, 11.631], [3.612, 7.319, 6.584], [2.519, 4.83, 12.34], [7.721, 10.218, 6.116], [0.664, 5.128, 5.936], [2.115, 6.365, 8.633], [6.062, 6.389, 8.323], [8.728, 2.49, 12.175], [2.249, 4.91, 6.176], [8.604, 1.15, 8.409], [9.87, 1.815, 5.952], [1.522, 1.339, 12.192], [0.562, 8.679, 10.086], [9.051, 7.003, 10.674], [9.361, 3.34, 5.614], [0.924, 1.578, 5.487], [7.606, 2.42, 8.224], [9.434, 7.773, 8.132], [8.337, 8.736, 5.814], [10.12, 7.46, 9.541], [4.711, 6.505, 7.463], [4.032, 2.15, 11.641], [7.852, 10.403, 7.728], [8.039, -0.045, 12.277], [9.651, 4.77, 6.358], [9.295, 4.494, 7.931], [0.616, 6.247, 9.212], [6.132, 10.405, 5.77], [3.072, 6.178, 5.528], [8.733, 5.188, 12.665], [4.128, 8.732, 5.998], [7.008, 7.414, 7.548], [8.808, 6.131, 6.024], [6.715, 4.896, 8.312], [2.352, 7.602, 7.594], [9.877, 0.907, 13.846], [8.712, 0.802, 5.372], [1.693, 7.274, 12.035], [2.51, 1.845, 7.683], [8.823, 0.927, 9.998], [6.805, 6.576, 12.058], [0.221, 4.155, 11.717], [9.386, 0.394, 27.452], [3.8, 5.635, 23.387], [8.974, 9.126, 23.407], [8.19, 5.218, 18.461], [10.179, 8.904, 21.658], [9.356, 2.145, 25.497], [2.954, 6.64, 15.748], [6.751, 7.234, 19.94], [1.702, 7.38, 27.525], [5.243, 7.497, 23.833], [7.412, 9.164, 21.965], [2.739, 0.42, 23.662], [5.511, 3.882, 25.982], [9.39, 7.386, 27.461], [9.354, 9.133, 25.505], [6.008, 0.556, 20.15], [6.631, 2.136, 25.685], [4.141, 0.387, 27.464], [9.359, 5.644, 25.496], [2.668, 7.392, 23.602], [1.386, 5.639, 25.696], [3.818, 2.182, 23.37], [3.498, -0.663, 19.197], [10.53, 3.918, 23.814], [4.142, 7.377, 27.452], [8.1, 5.635, 27.078], [10.515, 0.268, 23.775], [10.766, 3.89, 25.983], [7.979, 3.916, 23.686], [7.64, 2.086, 15.562], [8.095, 2.14, 27.078], [4.107, 5.616, 25.504], [9.09, 5.628, 23.389], [3.814, 9.115, 23.443], [10.766, 7.385, 25.995], [4.101, 9.139, 25.507], [4.102, 2.127, 25.498], [4.14, 3.873, 27.458], [10.767, 0.388, 25.99], [1.7, 0.388, 27.52], [1.697, 3.888, 27.516], [8.098, 9.137, 27.086], [1.182, 7.232, 22.16], [10.476, 7.433, 23.815], [1.379, 2.138, 25.699], [2.851, 9.134, 27.095], [6.951, 7.383, 27.509], [1.38, 9.135, 25.712], [9.079, 2.19, 23.398], [6.507, 3.979, 22.188], [6.946, 3.886, 27.507], [5.223, 3.849, 23.844], [9.387, 3.894, 27.449], [6.507, 7.285, 22.115], [6.577, 0.515, 22.129], [5.068, 7.86, 16.943], [5.253, 0.269, 23.682], [2.85, 5.63, 27.089], [1.234, 3.893, 22.082], [2.446, 2.166, 21.832], [5.51, 0.387, 25.988], [2.684, 3.898, 23.584], [6.948, 0.393, 27.511], [8.012, 0.426, 23.654], [2.397, -1.274, 21.876], [5.518, 7.381, 25.985], [1.282, 0.577, 22.196], [6.626, 9.137, 25.701], [5.143, 2.212, 21.829], [2.85, 2.134, 27.086], [6.632, 5.632, 25.687], [5.194, 5.655, 21.997], [3.907, 2.384, 19.084], [6.505, 1.829, 10.974], [2.434, 5.646, 21.797], [1.304, 5.771, 16.101], [6.511, 8.542, 15.87], [7.933, 9.496, 14.868], [4.729, 8.598, 21.53], [7.715, 5.63, 21.852], [7.944, 7.364, 23.634], [3.968, 6.415, 17.423], [7.873, 1.354, 17.064], [10.452, 2.177, 21.948], [6.143, 3.85, 20.159], [0.206, 9.396, 12.498], [0.526, 9.217, 17.933], [0.737, -0.305, 16.413], [8.853, -0.391, 19.368], [5.161, 9.646, 15.13], [8.027, 6.885, 18.764], [0.973, 3.52, 19.724], [0.875, 0.189, 20.164], [4.008, 7.064, 19.215], [10.547, 9.177, 15.132], [5.041, 5.115, 17.298], [7.709, 7.759, 17.183], [3.357, 8.497, 20.205], [10.316, 9.303, 19.747], [9.629, 0.58, 16.61], [9.177, 9.673, 13.526], [0.895, 5.484, 14.294], [2.306, 5.57, 17.779], [4.194, 1.691, 15.824], [9.605, 7.445, 19.454], [2.616, 9.755, 16.36], [10.648, 6.905, 16.553], [5.523, 2.248, 19.613], [1.646, 0.82, 14.897], [10.448, 5.621, 21.876], [1.589, 7.879, 20.081], [6.997, -0.192, 17.032], [0.566, 4.097, 16.76], [0.454, 2.902, 18.164], [3.67, 0.256, 15.087], [7.677, 2.196, 21.88], [1.306, 1.438, 17.616], [9.238, 2.447, 18.26], [3.678, 0.514, 13.32], [6.553, 7.274, 14.75]]}, "notes_on_the_results": {"note": "This is one small cell. Its step scatters from cell to cell by 0.6 to 1.2 V, depending on the layer, so only the mean of many is a prediction. A state's shares are as the DFT code divides it among the atoms, and another division would give other shares. In 25 of the 108 cells in the mean, cutting 3 bonds or fewer would part the two films. The other 83 have a mean shift of −0.36 ± 0.10 V."}, "run_times": ["melt and quench of 2 cells with the learned potential PET-MAD, 64 runs (192 atoms): 2,823 to 6,207 s each on 4 vCPUs (AMD EPYC, Intel Xeon).", "r²SCAN relaxation, 128 runs (192 atoms): 179 to 1,510 s each on 16 vCPUs (AMD EPYC, Intel Xeon).", "HSE06 single point, 4 runs (192 atoms): 663 to 1,367 s each on 16 vCPUs (AMD EPYC, Intel Xeon)."]}